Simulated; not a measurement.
{"formula": "Cs2LiIrH6", "space_group": "P-3m1", "property": "relaxed structure and formation energy", "method": {"name": "r²SCAN", "program": "dft", "known_error": "On compounds other than oxides and halides in our tests, it missed measured formation enthalpies by 0.06 eV per atom and volumes by 1.6% on average. Its competing phases and elements may have used any of our builds. Put on one zero, their energies agreed within 0.13 meV per atom in nine of ten, but about one magnetic run in fifty ended in another state."}, "notes": ["A learned potential took the relaxation's first steps, and DFT finished it. No distortion of lower symmetry was looked for, except any that an order of spins or orbitals brings, so the crystal may be unstable against one.", "The values with spin–orbit coupling rest on a further run, with no atom moved. All the others leave it out.", "The hull is built from a list of measured and predicted phases of these elements, in the same method. Most of those were relaxed by a learned potential and then loosely by DFT, which in a few left the potential's cell as it was.", "In our tests the cohesive energies of 22 transition metals missed by 0.4 eV per atom on average, and a compound carries its elements' errors in proportion.", "The formation energy leaves out zero-point energy, which matters with so much hydrogen.", "The formation energy is relative to bcc Cs, bcc Li, fcc Ir and H₂ molecules.", "Our list of phases has no other structure of this formula, so none was compared.", "The gap in r²SCAN is typically 20 to 30% too narrow, by our tests.", "With spin–orbit coupling a gap in r²SCAN is usually too narrow, so it needn't be nearer the real one than the gap without."], "values": {"formation_energy_eV_per_atom": -0.529, "energy_above_hull_meV_per_atom": 0, "cohesive_energy_eV_per_atom": 2.94, "band_gap_eV": 3.5, "gap_is_direct": false, "least_direct_gap_eV": 3.54, "density_g_per_cm3": 4.65, "volume_Å3_per_atom": 16.81, "magnetic_order": "none", "formation_energy_with_spin_orbit_eV_per_atom": -0.529, "band_gap_with_spin_orbit_eV": 3.2, "least_direct_gap_with_spin_orbit_eV": 3.28, "dimensions_of_bonding": 3, "is_polar": false, "nearest_neighbours_Å": {"Ir–H": 1.68, "Li–H": 2.04, "Cs–H": 3.18}, "neighbours": {"Cs": "12 H (9 at 3.18 and 3 at 3.50 Å) [distorted CsH₁₂ anticuboctahedron]", "Li": "6 H at 2.04 Å", "Ir": "6 H at 1.68 Å [IrH₆ octahedron]", "H": "1 Ir at 1.68 Å, 1 Li at 2.04 Å and 4 Cs (3 at 3.18 and 1 at 3.50 Å)"}, "shortest_distances_of_other_pairs_Å": {"Li–Ir": 2.47, "Cs–Li": 3.81, "Cs–Ir": 3.84}, "lowest_mixture_of_other_formulas": [{"formula": "Cs3IrH6", "space_group": "Fm-3m", "share_of_atoms": 0.667, "formation_energy_eV_per_atom": -0.442, "structure_is_from": "OQMD"}, {"formula": "Li3IrH6", "space_group": "Pnma", "share_of_atoms": 0.333, "formation_energy_eV_per_atom": -0.531, "structure_is_from": "the Materials Project"}], "energy_above_that_mixture_meV_per_atom": -58}, "structure": {"cell": {"a": 6.267, "c": 4.943}, "sites": [["Cs", "2d", "1/3", "2/3", 0.24], ["Li", "1a", 0, 0, 0], ["Ir", "1b", 0, 0, 0.5], ["H", "6i", 0.1266, 0.8734, 0.6962]], "relaxed_in": "r²SCAN", "before_relaxation": {"source": "a calculated one from the Alexandria database", "space_group": "P-3m1", "cell": {"a": 6.262, "c": 4.968}, "sites": [["Cs", "2d", "1/3", "2/3", 0.2421], ["Li", "1a", 0, 0, 0], ["Ir", "1b", 0, 0, 0.5], ["H", "6i", 0.1278, 0.8722, 0.697]]}}, "notes_on_the_results": {"notes": ["Through its 6 H, Li shares faces with 2 Ir. Through its 6 H, Ir shares faces with 2 Li. That count leaves out Cs.", "The relaxed crystal is itself among the listed phases, one from Alexandria.", "No moments survive from a start with parallel spins.", "The band gap is indirect, from Γ to M. The least direct gap lies at M."]}, "run_times": {"relaxation_and_ground_state": ["The learned potential PET-MAD, first guess at the structure, which DFT may not use (10 atoms): 17 s on 4 vCPUs (Intel Xeon).", "r²SCAN single point, 3 runs (10 atoms): from 4 s (48 k-points) to 5 s (252 k-points) on 4 vCPUs (AMD EPYC), summing to 14 s.", "r²SCAN relaxation (10 atoms, 80 k-points, 6 steps): 6 s on 4 vCPUs (AMD EPYC).", "r²SCAN single point with band energies, 2 runs (10 atoms, 80 k-points): 5 s (bands at 9 k-points) and 10 s (bands at 68 k-points) on 4 vCPUs (AMD EPYC).", "r²SCAN+SOC single point with band energies (10 atoms, 48 k-points, bands at 10 k-points): 19 s on 4 vCPUs (AMD EPYC).", "r²SCAN+SOC single point with band energies (10 atoms, 48 k-points, with a search for the band edges over many further k-points): 5 s on 16 vCPUs (Intel Xeon).", "Together these used 6.1 vCPU-minutes."]}}